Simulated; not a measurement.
{"formula": "HfP2O6Cl2", "space_group": "P-3m1", "property": "spin–orbit splittings at the band edges", "method": {"name": "r²SCAN with spin–orbit coupling", "program": "dft", "known_error": "In our tests on 11 semiconductors with no atom heavier than tellurium, r²SCAN's split-off energies were typically 5% under the measured ones (in Carrier and Wei, arXiv:cond-mat/0403409), while its gaps are usually too narrow, and its spin splittings have had only one test against measurement (Sakano et al., arXiv:1205.3005)."}, "notes": ["The bands, and so the gap, were made self-consistent with spin–orbit coupling, with no atom moved.", "The crystal has an inversion, which with time reversal keeps every level twofold, so no band's spins are split.", "The remaining notes are on the crystal's structure and ground state.", "The gap in r²SCAN+rVV10 is typically 20 to 30% too narrow, by our tests."], "structure": {"cell": {"a": 5.483, "c": 6.612}, "sites": [["Hf", "1a", 0, 0, 0], ["P", "2d", "1/3", "2/3", 0.2383], ["O", "6i", 0.1803, 0.8197, 0.173], ["Cl", "2d", "1/3", "2/3", 0.5409]], "relaxed_in": "r²SCAN+rVV10", "starting_structure": "a calculated one from the Open Quantum Materials Database"}, "values": {"r²SCAN_gap_without_the_coupling_eV": 5.18, "r²SCAN_gap_with_the_coupling_eV": 5.14, "valence_top_at": "M", "conduction_bottom_at": "Γ", "valence_spin_splitting_meV": 0, "valence_spin_splitting_coefficient_α_eV_Å": 0, "conduction_spin_splitting_meV": 0, "conduction_spin_splitting_coefficient_α_eV_Å": 0}, "ground_state": {"method": "r²SCAN+rVV10", "program": "dft", "energy_above_hull_meV_per_atom": 19, "magnetic_order": "none"}, "notes_on_the_results": {"notes": ["Without the coupling, the conduction edge at Γ has three levels within 632 meV. With it, the second pair of levels there lies 601 meV higher than the first, and the third 782 meV higher. The closest fit to one threefold level has a split-off energy of 328 meV. That doesn't count as a value, since levels so far apart may be unrelated, and fit by chance.", "Without the coupling, the valence edge isn't a threefold level that lies clear of the other bands, so it gets no split-off energy."]}, "run_times": {"this_property": ["r²SCAN single point, 2 runs (11 atoms): 9 s (72 k-points) and 17 s (288 k-points) on 4 vCPUs (Intel Xeon).", "r²SCAN single point with band energies, 2 runs (11 atoms, 72 k-points): 11 s (bands at 20 k-points) and 18 s (bands at 78 k-points) on 4 vCPUs (Intel Xeon).", "r²SCAN+SOC single point with band energies (11 atoms, 72 k-points, with a search for the band edges over many further k-points): 11 s on 16 vCPUs (Intel Xeon).", "Together these used 6.6 vCPU-minutes."]}}